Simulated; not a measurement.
{"formula": "Sc5Ru6Si", "space_group": "Immm", "property": "Mössbauer parameters", "of": {"nucleus": "99Ru"}, "method": {"name": "r²SCAN", "program": "dft", "known_error": "In our tests its isomer shifts missed 11 measured ones by 0.06 mm/s on average, of a range of 1.9."}, "notes": ["The parameters are for atoms at rest. Velocities are for the γ ray of 89.4 keV. The coupling is eQVzz, for the excited level's tabulated quadrupole moment Q of +231 mb (Stone, IAEA, INDC(NDS)-0833, 2021). A site's number counts its element's sites in the structure's order.", "The isomer shift is against Ru metal, from the density at the nucleus by a straight line that is fitted to the measured shifts of 11 sites. Four of those are complex ions, which we calculated in salts of our own choice. We haven't compared this nucleus's calculated couplings with measured ones.", "Where the asymmetry is near 1, the signs and Vzz's axis say little."], "caution": "Some of these results are doubtful; see the notes after them.", "structure": {"cell": {"a": 4.437, "b": 6.314, "c": 13.298}, "sites": [["Sc", "2a", 0, 0, 0], ["Sc", "4i", 0, 0, 0.3375], ["Sc", "4j", 0.5, 0, 0.1675], ["Ru", "4h", 0, 0.2366, 0.5], ["Ru", "8l", 0, 0.2573, 0.16], ["Si", "2d", 0.5, 0, 0.5]], "relaxed_in": "r²SCAN", "starting_structure": "a calculated one from the Alexandria database"}, "values": {"sites": {"Ru1": {"isomer_shift_mm_per_s": -0.29, "quadrupole_coupling_mm_per_s": 0.36, "Vzz_1e21_V_per_m2": 4.64, "asymmetry": 0.98}, "Ru2": {"isomer_shift_mm_per_s": -0.21, "quadrupole_coupling_mm_per_s": -0.43, "Vzz_1e21_V_per_m2": -5.56, "asymmetry": 0.02, "Vzz_axis": "along its bonds to Sc and Si"}}, "mean_isomer_shift_mm_per_s": -0.23}, "ground_state": {"method": "r²SCAN", "program": "dft", "energy_above_hull_meV_per_atom": 19, "magnetic_order": "none"}, "notes_on_the_results": {"notes": ["At Ru1 the asymmetry is so near 1 that the quadrupole coupling and Vzz have no sign.", "By Löwdin's projections, Ru1's d orbitals hold 7.60 electrons, and dxy + dx²−y² − (dxz + dyz)/2 − dz² is +0.07, with z along the axis of Vzz; Ru2's d orbitals hold 7.60 electrons, and dxy + dx²−y² − (dxz + dyz)/2 − dz² is +0.07, with z along the axis of Vzz. These counts move charge from anions to cations, so they compare only between sites with like neighbours, and to about 0.03 electron. A positive imbalance makes Vzz more positive, but uneven p orbitals, which aren't counted, often outweigh it."]}, "run_times": {"this_property": ["r²SCAN single point with electric field gradients (12 atoms, 1,080 k-points): 17 s on 16 vCPUs (AMD EPYC).", "r²SCAN single point with electric field gradients (12 atoms, 480 k-points): 39 s on 4 vCPUs (AMD EPYC).", "r²SCAN single point (12 atoms, 480 k-points): 42 s on 4 vCPUs (AMD EPYC).", "Together these used 9.9 vCPU-minutes."]}}